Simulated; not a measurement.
{"formula": "Ca2Au6GeSi", "space_group": "Pmmn", "property": "orbital make-up of the electronic states", "method": {"name": "r²SCAN, with Löwdin's projections of the states", "program": "our DFT code", "known_error": "In our tests on 61 crystals, our DFT code and VASP agreed within 0.05 eV on a centre and 1 point on a share nine times in ten, but another choice of orbitals often changes a share by 10 to 60% of itself, and typically moves a centre by 0.1 eV, or by 0.3 for an early metal's d and 0.7 for a metal's p."}, "notes": ["Our DFT code projects the states on free atoms' orbitals, made orthogonal by Löwdin's method, and our own script averages over energy, so counts and shares are approximate.", "A shell's centre is the mean energy of the middle 80% of its filled states, over all its element's atoms, and its marks are the means around their 10% and 90% points. Its count includes its share of the bonds, so a formally empty shell has one too.", "Energies are from the Fermi level, and states are counted down to −12 eV, or −17 for Ge 4s, Ge 4p and Si 3p. A shell may have gaps between its marks, so its centre is a mean and needn't be a level. Weight in a distant band can pull a mark far out, and the centre too.", "Densities of states are of both spins, and are converged to about 5%, except beside narrow peaks and in dips. Those at the Fermi level are averaged over about 0.1 eV, so beside a steep edge they take in its tail.", "The empty d shell of Ca is projected on for the shares, and not for the counts.", "The d shell of Ca is wide enough to take in part of the neighbours' states, so its weight at the Fermi level can be too high.", "These states are calculated without spin–orbit coupling, which would split Au 5d."], "caution": "Some of these results are doubtful; see the notes after them.", "values": {"filled_shells": {"Au 5d": {"electrons_per_atom": 9.7, "centre_eV": -5.07, "lower_mark_eV": -6.7, "upper_mark_eV": -3.5}, "Ge 4s": {"electrons_per_atom": 1.6, "centre_eV": -8.88, "lower_mark_eV": -10.8, "upper_mark_eV": -2.5}, "Ge 4p": {"electrons_per_atom": 3.4, "centre_eV": -3.33, "lower_mark_eV": -6.9, "upper_mark_eV": -0.6}, "Si 3p": {"electrons_per_atom": 3.3, "centre_eV": -4.18, "lower_mark_eV": -7.6, "upper_mark_eV": -0.7}}, "states_at_the_fermi_level_per_eV_per_atom": 0.29, "mean_states_per_eV_per_atom_in_ranges_from_the_fermi_level": {"−1.5 to 0 eV": 0.34, "−0.3 to 0 eV": 0.32, "0 to 0.3 eV": 0.32, "0 to 1.5 eV": 0.37}, "shares_at_the_fermi_level_percent": {"Ca 3d": 18, "Au 5d": 13, "Ge 4p": 13, "Si 3p": 11, "Ge 4s": 2, "the rest": 43}, "states_at_the_fermi_level_per_eV_per_atom_of_its_element": {"Ca 3d": 0.26, "Au 5d": 0.063, "Ge 4s": 0.045, "Ge 4p": 0.36, "Si 3p": 0.32}}, "structure": {"origin_choice": 2, "cell": {"a": 5.652, "b": 8.529, "c": 8.944}, "sites": [["Ca", "4e", 0.25, 0.5036, 0.2339], ["Au", "4e", 0.25, 0.007, 0.629], ["Au", "4f", 0.0044, 0.25, 0.4839], ["Au", "4f", 0.5025, 0.25, 0.02], ["Ge", "2a", 0.25, 0.25, 0.7873], ["Si", "2b", 0.25, 0.75, 0.7562]], "relaxed_in": "r²SCAN", "starting_structure": "a calculated one from the Alexandria database"}, "ground_state": {"method": "r²SCAN", "program": "our DFT code", "energy_above_hull_meV_per_atom": 77, "magnetic_order": "none"}, "notes_on_the_results": {"notes": ["Within 1.5 eV of the Fermi level the density of states, per eV and atom and averaged over about 0.1 eV, is highest (0.42) at +0.45 eV. Within 1.5 eV of the Fermi level it is lowest (0.29) at the Fermi level.", "The rest of the states lies in shells that aren't named, such as most elements' outer s, or in no orbital, as between the atoms. At the Fermi level it is so large that the named shells are a poor description. Most metals' empty p shells aren't projected on, so their neighbours' counts and shares take in part of that weight."]}, "run_times": {"this_property": ["Our DFT code, r²SCAN single point with density of states, 2 runs (20 atoms, 112 k-points, 768-point k-mesh for the density of states): 2.2 to 3.2 min each on 16 vCPUs (Intel Xeon).", "Of these, the runs added for the analysis of the shells (methods run: r²SCAN) used 51 vCPU-minutes.", "Of these, the runs added for the analysis of the Fermi level (methods run: r²SCAN) used 35 vCPU-minutes.", "A calculation may also rest on runs that weren't added for it."]}}